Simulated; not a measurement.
{"formula": "LaH3", "space_group": "Fm-3m", "property": "elastic stiffness", "method": {"name": "r²SCAN, from the stresses under strains of about 1% with the atoms relaxed, at 0 K", "program": "dft", "known_error": "In our tests of r²SCAN on semiconductors and insulators without moments, the bulk modulus was typically 6% from the measured one (167 crystals), and the shear modulus 4%, mostly too high (57)."}, "notes": ["The constants are the independent ones, in Voigt's notation.", "The first three moduli are a polycrystal's, as Hill's means of Reuss's and Voigt's bounds, and they give the sound speeds and the Debye temperature. The hydrostatic bulk modulus is a single crystal's, in the limit of zero pressure. The minimum conductivity is Cahill's estimate of what vibrations alone would carry in the same solid fully disordered, at high temperature, and isn't the crystal's.", "An elastically stable crystal can still have unstable vibrations."], "caution": "Some of these results are doubtful; see the notes after them.", "structure": {"cell": {"a": 5.572}, "sites": [["La", "4a", 0, 0, 0], ["H", "4b", 0.5, 0.5, 0.5], ["H", "8c", 0.25, 0.25, 0.25]], "relaxed_in": "r²SCAN", "starting_structure": "a calculated one from the Materials Project"}, "values": {"bulk_modulus_GPa": 81.2, "shear_modulus_GPa": 33.1, "young_modulus_GPa": 87.4, "poisson_ratio": 0.32, "elastically_stable": true, "elastic_constants_GPa": {"C11": 88.6, "C12": 77.5, "C44": 85.5}, "density_g_per_cm3": 5.45, "hydrostatic_bulk_modulus_GPa": 81.2, "bulk_modulus_bounds_GPa": [81.2, 81.2], "shear_modulus_bounds_GPa": [12.7, 53.5], "universal_anisotropy_index": 16, "bulk_over_shear_modulus": 2.45, "young_moduli_along_x_y_z_GPa": [16.3, 16.3, 16.3], "linear_compressibilities_along_x_y_z_per_TPa": [4.11, 4.11, 4.11], "longitudinal_sound_speed_km_per_s": 4.8, "transverse_sound_speed_km_per_s": 2.46, "mean_sound_speed_km_per_s": 2.76, "debye_temperature_K": 372, "minimum_lattice_thermal_conductivity_W_per_m_K": 1.1}, "measured": ["Measured: Debye temperature 241.5 K (cubic, calorimetric).", "Measured: bulk modulus 90 GPa.", "Measured: density 5.36 g/cm³ (cubic, 298 K).", "Measured: density 5350 kg/m³.", "Measured: density 5.36 g/cm³ (face-centred cubic)."], "ground_state": {"method": "r²SCAN", "program": "dft", "energy_above_hull_meV_per_atom": 0, "magnetic_order": "none"}, "notes_on_the_results": {"notes": ["The crystal is so anisotropic that its polycrystal's shear modulus, and what follows from that, is only a rough guide.", "The remaining notes are on the crystal's structure and ground state.", "In r²SCAN, a gap as narrow as this crystal's is often half the real one, or less."]}, "run_times": {"this_property": ["r²SCAN relaxation in a fixed cell for the elastic constants, 2 runs (4 atoms, 19×19×19 k-mesh, 3 steps): 11 to 16 s each on 16 vCPUs (AMD EPYC)."]}}